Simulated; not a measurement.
{"formula": "Pb5Ge3O11", "space_group": "P3", "property": "relaxed structure and ground state", "method": {"name": "HSEsol", "program": "dft", "in_general": "The crystal is relaxed with density functional theory in a plane-wave PAW code, using HSEsol, a hybrid of PBEsol with a quarter of exact exchange at short range, with spin. DFT starts from a learned potential's guess (PET-MAD or PET-OMat) where that lies near the starting structure, and from the starting structure too where the guess goes far. A few collinear magnetic orders are tried wherever a moment survives, and the relaxation keeps the starting symmetry unless such an order lowers it. All this is at 0 K, for perfectly ordered crystals, without zero-point energy, spin–orbit coupling, a Hubbard U or long-range dispersion forces. Here r²SCAN relaxes each crystal first and searches its magnetic orders. HSEsol then relaxes it again on a coarser k-mesh, and its energy is corrected to the usual mesh by the change that r²SCAN shows between the two. In HSE06, where we tested it, that leaves an error of about 2 meV per atom in an insulator, and up to 20 in a metal. Where both functionals give a crystal no moments and a gap of over 0.15 eV, and r²SCAN shows that the coarser mesh displaces its structure, that is corrected in the same way.", "caveats": ["Spin–orbit coupling, which is left out, may narrow this gap. In our tests on 186 insulators with lead, pooled over methods from PBE and r²SCAN to hybrids and G₀W₀, it took 0.3 eV off the gap in the median, and up to 1.4.", "HSEsol keeps HSE06's screening length, which HSE06's authors chose partly by its agreement with 13 solids' measured band gaps, and this crystal may have been among them."]}, "values": {"volume_Å3_per_atom": 16.86, "density_g_per_cm3": 7.41, "formation_energy_eV_per_atom": -1.457, "band_gap_eV": 3.51, "least_direct_gap_eV": 3.56, "magnetic_order": "none"}, "structure": {"cell": {"a": 10.212, "c": 10.64}, "sites": [["Pb", "1a", 0, 0, 0], ["Pb", "1a", 0, 0, 0.3271], ["Pb", "1a", 0, 0, 0.6476], ["Pb", "1b", "1/3", "2/3", 0.3264], ["Pb", "1b", "1/3", "2/3", 0.6697], ["Pb", "1b", "1/3", "2/3", 0.9919], ["Pb", "3d", 0.3959, 0.0576, 0.5102], ["Pb", "3d", 0.4074, 0.0798, 0.143], ["Pb", "3d", 0.4116, 0.3396, 0.8507], ["Ge", "3d", 0.0551, 0.717, 0.1679], ["Ge", "3d", 0.0535, 0.3281, 0.8329], ["Ge", "3d", 0.0652, 0.7093, 0.4718], ["O", "3d", 0.0241, 0.6255, 0.318], ["O", "3d", 0.0848, 0.8309, 0.8716], ["O", "3d", 0.1532, 0.5261, 0.8322], ["O", "3d", 0.1669, 0.4167, 0.1543], ["O", "3d", 0.1657, 0.1659, 0.4893], ["O", "3d", 0.1921, 0.143, 0.159], ["O", "3d", 0.1958, 0.4606, 0.4734], ["O", "3d", 0.2847, 0.0325, 0.6897], ["O", "3d", 0.3588, 0.0951, 0.9419], ["O", "3d", 0.4306, 0.4198, 0.0598], ["O", "3d", 0.4343, 0.4292, 0.5817]], "relaxed_in": "HSEsol", "starting_structure": "a measured one from the Crystallography Open Database", "before_relaxation": {"space_group": "P3", "cell": {"a": 10.229, "c": 10.663}, "sites": [["Pb", "1a", 0, 0, 0], ["Pb", "1a", 0, 0, 0.3237], ["Pb", "1a", 0, 0, 0.6526], ["Pb", "1b", "1/3", "2/3", 0.3255], ["Pb", "1b", "1/3", "2/3", 0.6631], ["Pb", "1b", "1/3", "2/3", 0.9866], ["Pb", "3d", 0.3967, 0.0619, 0.5056], ["Pb", "3d", 0.4098, 0.0801, 0.1395], ["Pb", "3d", 0.4155, 0.3394, 0.8396], ["Ge", "3d", 0.0526, 0.715, 0.1665], ["Ge", "3d", 0.0536, 0.3258, 0.8255], ["Ge", "3d", 0.0627, 0.7098, 0.4707], ["O", "3d", 0.0218, 0.6218, 0.3171], ["O", "3d", 0.0808, 0.8297, 0.8602], ["O", "3d", 0.1507, 0.5223, 0.8276], ["O", "3d", 0.1659, 0.4175, 0.1643], ["O", "3d", 0.1685, 0.1623, 0.491], ["O", "3d", 0.1873, 0.1429, 0.1617], ["O", "3d", 0.1933, 0.4562, 0.4816], ["O", "3d", 0.2938, 0.0454, 0.6898], ["O", "3d", 0.3482, 0.0913, 0.9431], ["O", "3d", 0.425, 0.4213, 0.0585], ["O", "3d", 0.4408, 0.4292, 0.5841]]}}, "measured": ["Measured at 298 K: a = 10.229 Å and c = 10.663 Å (Baikie et al., Acta Crystallographica B, 2010; COD 2104666). The relaxed volume is 0.6% smaller. In the measured cell, the relaxed fractional coordinates put every atom within 0.13 Å of its measured place."], "notes_on_the_results": {"notes": ["Relaxed Pb₅Ge₃O₁₁: space group P3, 57 atoms in the primitive cell, 16.86 Å³ per atom, 7.41 g/cm³", "Neighbours: Pb1 has 6 O (3 at 2.45 and 3 at 2.66 Å). Pb2 has 6 O (3 at 2.42 and 3 at 2.51 Å) [distorted PbO₆ trigonal prism]. Pb3, Pb5 and Pb6 have 6 O (3 at 2.39 to 2.41 and 3 at 2.79 to 2.84 Å) [3 more O at 3.21 to 3.30 Å]. Pb4 has 9 O (3 at 2.43, 3 at 2.90 and 3 at 2.97 Å). Pb7 has 3 O (1 at 2.17, 1 at 2.24 and 1 at 2.28 Å) [PbO₃ trigonal pyramid]. Pb8 has 4 O at 2.21 to 2.59 Å [PbO₄, all to one side, with angles of 78 to 162°]. Pb9 has 5 O at 2.19 to 2.98 Å [1 more O at 3.22 Å]. Ge1, Ge2 and Ge3 have 4 O at 1.72 to 1.80 Å [GeO₄ tetrahedron, angles 102 to 115°]. O1 has 2 Ge at 1.80 Å (129° apart) and 1 Pb at 2.97 Å. O2, O8 and O11 have 1 Ge at 1.73 to 1.74 Å and 2 Pb (1 at 2.17 to 2.24 and 1 at 2.66 to 2.98 Å). O3 and O6 have 1 Ge at 1.73 to 1.75 Å and 3 Pb at 2.39 to 2.68 Å. O4 has 1 Ge at 1.74 Å and 3 Pb (1 at 2.21, 1 at 2.84 and 1 at 2.90 Å). O5, O9 and O10 have 1 Ge at 1.72 to 1.76 Å and 2 Pb at 2.22 to 2.47 Å. O7 has 1 Ge at 1.77 Å and 3 Pb (1 at 2.28, 1 at 2.43 and 1 at 2.79 Å). The shortest Ge–Ge distance is 3.24 Å, Pb–Ge 3.36 Å and Pb–Pb 3.41 Å.", "Formation energy: −1.457 eV per atom, from fcc Pb (space group Fm-3m), Ge (space group Fd-3m) and O₂ molecules.", "Magnetism: no moments.", "r²SCAN had relaxed the crystal to 17.23 Å³ per atom.", "Band gap (HSEsol): 3.51 eV, indirect, from A to L. The least direct gap is 3.56 eV, at L. Spin–orbit coupling, which is left out, may narrow this gap. In our tests on 186 insulators with lead, pooled over methods from PBE and r²SCAN to hybrids and G₀W₀, it took 0.3 eV off the gap in the median, and up to 1.4. On this structure r²SCAN's gap is 2.88 eV, and its least direct gap is 2.93 eV."]}, "run_times": {"this_calculation": ["The learned potential PET-MAD, first guess at the structure, which DFT may not use (57 atoms): 19 s on 4 vCPUs (Intel Xeon).", "r²SCAN single point, 3 runs (57 atoms): from 17 s (12 k-points, spin-polarised) to 35 s (4×4×4 k-mesh) on 16 vCPUs, summing to 79 s.", "r²SCAN single point (57 atoms, 9 k-points): 21 s on 4 vCPUs (AMD EPYC).", "r²SCAN relaxation (57 atoms, 12 k-points, 7 steps): 45 s on 16 vCPUs (Intel Xeon).", "HSEsol relaxation (57 atoms, 9 k-points, 11 steps): 32 min on 32 vCPUs (AMD EPYC).", "r²SCAN single point with band energies, 2 runs (57 atoms, 12 k-points, bands at 14 k-points): 25 to 26 s each on 16 vCPUs (AMD EPYC).", "HSEsol single point with band energies (57 atoms, 12 k-points, bands at 2 k-points): 7.2 min on 32 vCPUs (Intel Xeon).", "Together these used 22 vCPU-hours."]}}